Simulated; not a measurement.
{"formula": "Sr2CrO3Br", "space_group": "P4/nmm", "property": "refractive index and optical absorption", "method": {"name": "r²SCAN+U+rVV10 by independent particles, moved to HSE06's gap, without excitons, local fields, phonons or spin–orbit coupling", "program": "dft", "known_error": "We have no test on magnets, and in our tests on 54 other crystals with direct gaps over 1.2 eV, it missed the refractive index measured below the gap by 3% on average."}, "notes": ["In a magnet one shift for all transitions is crude, and those within an ion's own shell, which colour many such crystals, are missing. Local fields would lower the index and the absorption most for light polarised perpendicular to its layers. In our tests on four layered semiconductors, that index less the one within the layers was 0.2 to 0.6 too high, so a large birefringence may be half the real one, and a small one many times too small or of the wrong sign.", "The onsets share the error of HSE06's gap. In our tests on 44 magnetic insulators of 3d metals, HSE06 missed the measured gap, mostly an edge of absorption, by 0.7 eV on average, and was usually too wide.", "The remaining notes are on the crystal's structure and ground state.", "In our tests on oxides, the gap in r²SCAN with a U missed measured ones by 0.5 eV on average, and was about as often too wide as too narrow.", "r²SCAN+U+rVV10 can choose the wrong magnetic order, or give one to a crystal that really has none."], "caution": "Some of these results are doubtful; see the notes after them.", "values": {"refractive_index_at_long_wavelengths": 1.95, "electronic_permittivity": 3.8, "refractive_index_at_589_nm": 1.99, "refractive_index_at_589_nm_by_polarisation": {"across c": 1.98, "along c": 2.0}, "birefringence_at_long_wavelengths": 0.021, "birefringence_at_589_nm": 0.02, "abbe_number": 33, "onset_of_direct_absorption_at_1_per_μm_eV": 3.85, "onset_above_band_gap_eV": 0.11, "onset_of_direct_absorption_at_10_per_μm_eV": 5.47, "direct_absorption_at_589_nm_per_μm": 0, "efficiency_of_an_ideal_solar_cell_0.5_μm_thick_by_direct_absorption_percent": 0.1}, "structure": {"origin_choice": 2, "cell": {"a": 3.935, "c": 14.84}, "sites": [["Sr", "2c", 0.25, 0.25, 0.0901], ["Sr", "2c", 0.25, 0.25, 0.3222], ["Cr", "2c", 0.25, 0.25, 0.8001], ["O", "2c", 0.25, 0.25, 0.9267], ["O", "4f", 0.75, 0.25, 0.2157], ["Br", "2c", 0.25, 0.25, 0.5867]], "relaxed_in": "r²SCAN+U+rVV10 (U = 1 eV on Cr)", "starting_structure": "a calculated one, made by putting other elements into a structure from the Materials Project or the Crystallography Open Database and relaxing it with the learned potential PET-OMat"}, "ground_state": {"method": "r²SCAN+U+rVV10", "program": "dft", "energy_above_hull_meV_per_atom": 0, "magnetic_order": "antiferromagnetic"}, "notes_on_the_results": {"notes": ["Every transition is moved up by 1.31 eV, which makes the least direct gap 3.81 eV, as in HSE06. The band gap in HSE06 is 3.74 eV, and without phonons nothing is absorbed between the two.", "The transition across r²SCAN+U+rVV10's least direct gap is weak: its Kane energy 2|p|²/m is 0.09 eV, as a mean over polarisations (0.13 across c and 0.00 along c). That is summed over the 2 transitions within about 0.03 eV of the lowest. The first transition at that point whose mean Kane energy is 1 eV or more lies 1.83 eV higher.", "Some polarisation reaches 1 per μm at 3.82 eV, and at 4.09 eV all of them do, a spread of 0.27 eV. By axis, it is first reached at 3.83 eV across c and 4.09 eV along c. In between, the strongest absorption falls back to 1.5 per μm, at 4.02 eV.", "Up to 11 eV, the mean ε₂, smoothed by 0.1 eV, has 5 peaks, of which the lowest in energy and the most prominent are 0.59 at 4.8 eV, 4.0 at 7.3 eV, 5.3 at 8.4 eV and 4.7 at 9.7 eV.", "The order of its spins splits polarisations that the given structure makes alike, so the spread of the onsets is unsure, and the birefringence may owe something to that order."]}, "run_times": {"this_property": ["HSE06 single point with band energies (28 atoms, 18 k-points, bands at 9 k-points, spin-polarised): 44 s on 16 vCPUs (AMD EPYC).", "r²SCAN+U+rVV10 single point with independent-particle optics (28 atoms, 100 k-points, 50-point k-mesh for the optics, 272 bands, k·p interpolation between the k-points, spin-polarised): 2.8 min on 16 vCPUs (Intel Xeon).", "r²SCAN+U+rVV10 single point with independent-particle optics (28 atoms, 100 k-points, 1 k-point for the optics, 102 empty bands, spin-polarised): 38 s on 16 vCPUs (AMD EPYC).", "Together these used 67 vCPU-minutes."]}}